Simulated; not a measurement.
{"formula": "Mn3Pd4Al", "space_group": "I4/mmm", "property": "Bader charges", "method": {"name": "r²SCAN, with Bader's analysis of the density", "program": "our DFT code", "known_error": "In our tests on over 100 crystals, our DFT code's and VASP's mean charges of an element differed by 0.01 e in the median, and by about 0.3 e at most, in perchlorates, where our DFT code's match a calculation with all the electrons."}, "notes": ["Sites are numbered by element in the order of the structure's list, and are given only where an element's atoms differ by 0.05 e or more.", "A Bader charge is not an oxidation state: in a salt it's usually smaller, and in an alloy it also counts how the atoms share the space.", "Our own script averages the atoms' charges, and gives any maximum of the density on a bond between two like atoms of a non-metal or metalloid to those atoms.", "Electrons between the atoms, as in an electride, count as an atom's unless the density has a maximum there.", "The remaining notes are on the crystal's structure and ground state.", "r²SCAN can give a metal moments that are too large, or that the real one lacks, and can choose the wrong order.", "r²SCAN's large moments on Mn made several metals' volumes over 5% too large in our tests."], "caution": "The crystal's structure or ground state is in some doubt; see the notes after the results.", "structure": {"cell": {"a": 4.059, "c": 14.254}, "sites": [["Mn", "2a", 0, 0, 0], ["Mn", "4e", 0, 0, 0.2503], ["Pd", "8g", 0, 0.5, 0.1207], ["Al", "2b", 0, 0, 0.5]], "relaxed_in": "r²SCAN", "starting_structure": "a calculated one from the Alexandria database"}, "values": {"mean_charges_e": {"Mn": 0.79, "Pd": -1.0, "Al": 1.65}, "charges_of_unlike_sites_e": {"Mn1": 0.82, "Mn2": 0.77}, "mean_basin_volumes_Å3": {"Mn": 11.5, "Pd": 18.9, "Al": 7.4}}, "ground_state": {"method": "r²SCAN", "program": "our DFT code", "energy_above_hull_meV_per_atom": 28, "magnetic_order": "ferrimagnetic", "kind_of_order_is_decided_in_this_method": false}, "notes_on_the_results": {"notes": ["The remaining notes are on the crystal's structure and ground state.", "The magnetic order is undecided, since most of the net moment is that of Mn spins, alone or in chains or layers, on which the other spins' couplings largely cancel, and no order was obtained that differs only in that these alternate.", "In its magnetic order, a distortion shifts atoms by up to 0.02 Å, which is averaged out in the structure that is given."]}, "run_times": {"this_property": ["Our DFT code, r²SCAN single point with Bader charges (8 atoms, 784 k-points, spin-polarised): 80 s on 4 vCPUs (AMD EPYC)."]}}